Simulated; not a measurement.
{"formula": "NaNpVCl6", "space_group": "P-31c", "property": "band gap", "method": {"name": "HSE06, without phonons or spin–orbit coupling", "program": "dft", "known_error": "We have no test on such magnets, and in our tests on four magnetic dioxides of actinides HSE06 missed the measured gap by 0.3 eV on average."}, "notes": ["Whether the gap is direct is judged in the zone of the magnetic cell, which is twice as large as the crystal's primitive cell and folds its bands.", "Excitations within a partly filled d shell can absorb light far below this gap.", "Spin–orbit coupling, which is left out, splits a partly filled f shell, and may change this gap markedly.", "The remaining notes are on the crystal's structure and ground state.", "A partly filled 5f shell has several states in r²SCAN, and a calculation can end in one that is up to 0.1 eV per atom above the lowest, with another gap and another ranking of the magnetic orders.", "The ground state's moments on neptunium are the spins alone, without the orbital moments that spin–orbit coupling brings. The real moments on neptunium, and their order, may be quite different, or they may vanish.", "r²SCAN puts the filled 5f levels of neptunium too high and the empty ones too low, so the real gap may be much wider than r²SCAN's, as it was by 1.5 to 2 eV in our tests of three dioxides.", "r²SCAN+U+rVV10 can choose the wrong magnetic order, or give one to a crystal that really has none."], "caution": "The crystal's structure or ground state is in some doubt; see the notes after the results.", "structure": {"cell": {"a": 6.662, "c": 12.017}, "sites": [["Na", "2b", 0, 0, 0], ["Np", "2c", "1/3", "2/3", 0.25], ["V", "2d", "2/3", "1/3", 0.25], ["Cl", "12i", 0.0287, 0.3622, 0.6284]], "relaxed_in": "r²SCAN+U+rVV10 (U = 1 eV on V)", "starting_structure": "a calculated one from the Alexandria database"}, "values": {"band_gap_eV": 3.78, "gap_type": "indirect, but nearly direct", "least_direct_gap_eV": 3.8, "band_gap_with_spin_orbit_eV": null, "sizes_of_the_largest_moments_within_atomic_spheres_μB": {"Np": 3.69, "V": 2.49}}, "ground_state": {"method": "r²SCAN+U+rVV10", "program": "dft", "energy_above_hull_meV_per_atom": 58, "band_gap_eV": 1.9, "band_gap_with_spin_orbit_eV": 1.75, "magnetic_order": "antiferromagnetic"}, "notes_on_the_results": {"notes": ["HSE06 with spin–orbit coupling isn't set up here for magnets. The change that the coupling makes in r²SCAN+U+rVV10 would leave a gap of 3.63 eV, but what it does to this partly filled shell there needn't hold in HSE06.", "The remaining notes are on the crystal's structure and ground state.", "In its magnetic order, a distortion strains the crystal by up to 0.9% and shifts atoms by up to 0.03 Å, which is averaged out in the structure that is given.", "The ground state's band edges weren't searched for again with spin–orbit coupling, so its gap with that may be too wide."]}, "run_times": {"this_property": ["HSE06 single point with band energies, 2 runs (36 atoms, 6 k-points, bands at 6 k-points, spin-polarised): 22 to 27 min each on 32 vCPUs (Intel Xeon).", "PBEsol+U single point, with its SCF unconverged (36 atoms, 6 k-points, spin-polarised): 3.6 min on 4 vCPUs (Intel Xeon).", "PBEsol+U single point, 2 runs (36 atoms, 6 k-points, spin-polarised): 51 s to 24 min each on 4 vCPUs (Intel Xeon).", "PBEsol+U search for the lowest filling of the orbitals (36 atoms, 6 k-points, spin-polarised, light settings): 3.6 min on 4 vCPUs (Intel Xeon).", "Together these used 28 vCPU-hours."]}}